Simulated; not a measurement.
{"formula": "Ba4Cu2Sc2O9", "space_group": "Fmmm", "property": "a calculation that gave no result", "of": {"calculation": "the dielectric response"}, "method": {"name": "the dielectric response, for the crystal as relaxed in r²SCAN", "program": "dft"}, "notes": ["Perturbation theory here doesn't take r²SCAN with spin. So this calculation moves atoms for the vibrations and the Born charges, and takes the electronic permittivity from HSE06, or failing that from PBEsol. It also repeats the whole in PBEsol, for comparison.", "The remaining notes are on the crystal's structure and ground state.", "r²SCAN binds monovalent Cu in oxides too weakly against divalent Cu and the metal, by about 0.1 eV for each Cu atom in our test against measurement. So it makes Cu₂O unstable against CuO and Cu, though the real one is stable.", "r²SCAN can choose the wrong magnetic order, or give one to a crystal that really has none."], "caution": "The crystal's structure or ground state is in some doubt; see the notes after the results.", "structure": {"cell": {"a": 8.25, "b": 8.325, "c": 15.844}, "sites": [["Ba", "16n", 0.2463, 0, 0.1323], ["Cu", "8h", 0, 0.2281, 0], ["Sc", "8c", 0, 0.25, 0.25], ["O", "4a", 0, 0, 0], ["O", "8f", 0.25, 0.25, 0.25], ["O", "8i", 0, 0, 0.244], ["O", "16m", 0, 0.2314, 0.3884]], "relaxed_in": "r²SCAN", "starting_structure": "a calculated one from the Materials Project"}, "ground_state": {"method": "r²SCAN", "program": "dft", "energy_above_hull_meV_per_atom": 8, "magnetic_order": "antiferromagnetic"}, "notes_on_the_results": {"notes": ["It was stopped before it finished.", "The remaining notes are on the crystal's structure and ground state.", "Where a spin is spread over several atoms, as here, the gap in r²SCAN was typically about half of HSE06's in our tests."]}, "run_times": {"this_calculation": ["r²SCAN finite-difference Γ-point phonons with their ground state, unfinished (34 atoms, 60 k-points, spin-polarised): 8.5 h on 16 vCPUs (Intel Xeon)."]}}